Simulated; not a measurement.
{"fragment": "CH3CHC", "formula": "C3H4", "face": "Ni₂Al₃(10-11)", "about": "Part of a network of reactions for the thermal atomic layer deposition of Ni2Al3 on itself. The slab was cut from the crystal at rev-vdW-DF2's lattice (a = 4.023, c = 4.895 Å), and is 8.5 Å thick, with its lowest 56% of atoms held and Al outermost. In rev-vdW-DF2 it had the lowest surface energy of 27 endings of 9 low-index faces that aren't polar, each in its smallest cell, at chemical potentials midway between those of the film's equilibria with its two neighbouring solids. In rev-vdW-DF2's tests of this slab with Cl, CO and an adatom, a finer k-mesh than the energies' moved an energy of adsorption by up to 0.01 eV (0.9%), a wider cell (where the site was the same) by 0.01 eV (0.9%), and more held layers by 0.04 eV (2.9%), where the percentages are of those energies' mean size.", "method": "Plane-wave PAW DFT. rev-vdW-DF2 made the structures and vibrations, from starts that learned potentials proposed, and r²SCAN+rVV10, optB88-vdW and RPBE are single points on those structures. optB88-vdW is close kin to rev-vdW-DF2, so their agreement shows little, and RPBE has no dispersion, so it binds large fragments too weakly. A star marks what is adsorbed. Each fragment is alone in its cell on a clean face, where a film that grows is crowded and rough. Energies are electronic, with no zero-point energy unless they say so. The slab is Al60Ni30, with its lowest 50 atoms held, in a cell of 1.21 nm² by 25 Å, with a dipole correction. Its k-mesh is 2×2 shifted for structures and 3×3 for energies, which are extrapolated from a Gaussian smearing of 0.2 eV. Each energy had a search for lower electronic states. rev-vdW-DF2's also tested for a magnet, and the other methods have spin only where it found one. Free molecules and solids were relaxed in rev-vdW-DF2 too, in cells and meshes of their own, and each method has one cutoff for them and the slab. Atoms count as bonded within 1.22 times the sum of their covalent radii plus 0.1 Å, and hollows of different stacking aren't told apart. Wavenumbers are with the slab held still, so by the reduced mass the stretch of a bond to one of its atoms is too low, by up to about half where that atom is much the lighter.", "search": "The learned potential PET-MAD relaxed 112 starts, which were made by docking it at random sites. It then tried 64 changes to the lowest. Another learned potential relaxed 144 more starts. DFT relaxed 2 of the proposed structures.", "known_errors": ["Against 9 binding energies of H, O and small molecules on Ru, Rh and Ir, derived from measurements, the mean absolute error was 0.33 eV (29% of the mean size) in rev-vdW-DF2, 0.49 (43%) in r²SCAN+rVV10, 0.33 (29%) in optB88-vdW and 0.29 (25%) in RPBE. In rev-vdW-DF2, all of them were too strong. RPBE's error is mostly that of NH₃ and two alkanes, which it binds too weakly or not at all. In rev-vdW-DF2, 7 differences between them of over 0.2 eV (0.61 on average) were 25% off, and 100% had the right sign. So rev-vdW-DF2 missed our pass mark (0.2 eV and 25%, with differences under 50% off and 85% right in sign). Trends between faces are barely tested. No measured case had a halogen, a precursor or a large ligand, or was on Mo or a compound.", "A random 75 early fragments were searched again, about three times as hard and from another seed. In rev-vdW-DF2 that found a state over 0.1 eV lower (3% of a mean formation energy) in 6 of them, by at most 0.8 eV. The larger ones among them had had about 50 to 65 starts on PET-MAD, where later ones have 112."], "formation_energy_eV": {"reaction": "3 CH4(g) → CH3CHC* + 4 H2(g)", "rev-vdW-DF2": 2.19, "r²SCAN+rVV10": 2.44, "optB88-vdW": 2.11, "RPBE": 3.03, "range": "0.92 eV, 38% of their mean size (0.33 eV without RPBE)", "signs": "agree"}, "in_rev-vdW-DF2": {"bonded": "C to 4 Al; C to 1 Al", "bonds_to_the_slab_Å": {"C1–Al(s)": [2.01, 2.06, 2.07, 2.22], "C2–Al(s)": [2.05]}, "own_bonds_Å": {"C1–C2": 1.51, "C2–H3": 1.1, "C2–C4": 1.52, "C4–H5": 1.11, "C4–H6": 1.1, "C4–H7": 1.11}, "bader_charge_e": -2.63, "bader_charges_e": {"C1": -2.1, "C2": -0.49, "H3": -0.02, "C4": 0.03, "H5": -0.04, "H6": -0.01, "H7": -0.01}, "work_function_eV": {"clean": 3.87, "with_it": 3.92}, "largest_move_of_a_slab_atom_Å": 0.45, "poses_and_their_eV_above_it_on_the_structures_mesh": [["C to 4 Al; C to 1 Al", 0.0], ["C to 4 Al; C to 1 Al", 0.18]], "structure_Å": "C1 0.00 0.00 0.90; C2 0.56 0.88 2.00; H3 1.46 0.47 2.49; C4 -0.40 1.47 3.01; H5 -1.23 2.02 2.53; H6 0.11 2.16 3.70; H7 -0.87 0.67 3.62; Al(s) -1.52 0.97 -0.10; Al(s) 1.56 -0.87 -0.11; Al(s) 1.08 1.83 0.26; Al(s) -0.97 -1.61 0.16"}, "run_times": ["a search for a fragment's poses with the learned potential PET-MAD (97 atoms): 539 s on 16 vCPUs (AMD EPYC).", "relaxations with a learned potential, and not DFT (97 atoms): 18 s on one shared H100.", "rev-vdW-DF2 relaxation of a slab, 3 runs (90 to 97 atoms): 31 to 99 s each on 16 vCPUs (AMD EPYC, Intel Xeon).", "rev-vdW-DF2 single point on a slab, with a search for lower electronic states, 3 runs (90 to 97 atoms): 43 to 650 s each on 16 vCPUs (AMD EPYC, Intel Xeon).", "r²SCAN+rVV10 single point on a slab, with a search for lower electronic states, 2 runs (90 to 97 atoms): 135 to 500 s each on 16 vCPUs (AMD EPYC, Intel Xeon).", "optB88-vdW single point on a slab, with a search for lower electronic states, 2 runs (90 to 97 atoms): 32 to 62 s each on 16 vCPUs (AMD EPYC, Intel Xeon).", "RPBE single point on a slab, with a search for lower electronic states, 2 runs (90 to 97 atoms): 42 to 101 s each on 16 vCPUs (AMD EPYC, Intel Xeon).", "rev-vdW-DF2 force constants of an adsorbate by finite differences in the DFT code, 2 runs (97 atoms): 273 to 364 s each on 16 vCPUs (AMD EPYC)."]}